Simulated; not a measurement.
{"formula": "Zn3O(SO4)2", "space_group": "P2_1/m", "property": "large polarons", "method": {"name": "r²SCAN, by Fröhlich's model and Feynman's solution of it, from the band masses, the Born charges and the vibrations at Γ", "program": "dft", "known_error": "In our tests on six simple semiconductors and halides, the electrons' coupling lay within 20% of the value that follows from measurements in five (listed by Devreese, arXiv:cond-mat/0004497) and was half of it in CuCl (whose measured phonon we took from memory), and holes, edges of d or f bands and compounds of Pb, Bi or Po weren't tested."}, "notes": ["Masses are in electron masses, at the polar phonons' energy from each band edge, and α is the Fröhlich coupling. The model leaves out short-range forces, which can trap a carrier whatever its α.", "The remaining notes are on the crystal's structure and ground state.", "The gap in r²SCAN is typically 20 to 30% too narrow, by our tests."], "caution": "Some of these results are doubtful; see the notes after them.", "values": {"electron_frohlich_coupling": null, "electron_polaron_binding_meV": null, "electron_polaron_mass_m_e": null, "hole_frohlich_coupling": null, "hole_polaron_binding_meV": null, "hole_polaron_mass_m_e": null, "mean_longitudinal_polar_phonon_meV": null}, "structure": {"cell": {"a": 7.397, "b": 6.651, "c": 7.934, "beta": 117.83}, "sites": [["Zn", "2a", 0, 0, 0], ["Zn", "2e", 0.1662, 0.25, 0.7778], ["Zn", "2e", 0.3743, 0.25, 0.2572], ["S", "2e", 0.5556, 0.25, 0.7143], ["S", "2e", 0.8489, 0.25, 0.3], ["O", "2e", 0.1301, 0.25, 0.008], ["O", "2e", 0.3983, 0.25, 0.5135], ["O", "2e", 0.4529, 0.25, 0.8351], ["O", "2e", 0.6333, 0.25, 0.2556], ["O", "2e", 0.9775, 0.25, 0.506], ["O", "4f", 0.1085, 0.5698, 0.7869], ["O", "4f", 0.3108, 0.5703, 0.2422]], "relaxed_in": "r²SCAN", "starting_structure": "a measured one from the Crystallography Open Database"}, "ground_state": {"method": "r²SCAN", "program": "dft", "energy_above_hull_meV_per_atom": 6, "magnetic_order": "none"}, "notes_on_the_results": {"notes": ["A vibration at Γ is too near zero to tell whether the crystal would distort. It lies at 21i cm⁻¹, and its kinetic energy is 99% O.", "ε∞ is 2.81. What follows is for the undistorted crystal, and leaves out any vibration that stays imaginary with the long wave's own field. By the others, 1/ε∞ − 1/ε₀, as a mean over directions, is 0.252. The longitudinal polar modes that screen most lie between 20 and 157 meV. One mean stands for them only roughly. Of all this, only ε∞ counts as a value.", "Electrons, at Γ: the conductivity mass is 0.46, and α uses ⟨√m⟩² = 0.46. Summed over the polar modes, α is 3.23, and with a mean phonon of 45 meV the length √(ħ/2mω) is 13.6 Å. The polaron is bound by 153 meV, and its mass is 0.91. None of these numbers for the electrons counts as a value, since the crystal may distort.", "Holes, at Γ: the conductivity mass is 2.3, and α uses ⟨√m⟩² = 2.5. Summed over the polar modes, α is 7.47, and with a mean phonon of 45 meV the length √(ħ/2mω) is 5.9 Å. The polaron is bound by 398 meV, and its mass is 73. The polaron's binding and mass are unsure, since so strongly coupled a carrier may well trap itself and hop, which a large polaron's model doesn't describe. None of these numbers for the holes counts as a value, since the crystal may distort."]}, "run_times": {"this_property": ["r²SCAN DFPT Γ-point phonons, permittivity and Born charges with their ground state (28 atoms, 36 k-points, further k-points of its own for the field's response): 91 s on 16 vCPUs (AMD EPYC).", "r²SCAN single point with band energies (28 atoms, 36 k-points, bands at 105 k-points): 19 s on 16 vCPUs (AMD EPYC).", "Together these used 29 vCPU-minutes."]}}